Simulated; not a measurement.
{"formula": "Ca2NiWO6", "space_group": "P2_1/c", "property": "dielectric response", "method": {"name": "r²SCAN+U (U = 2.4 eV on Ni and 3 eV on W) finite displacements for the vibrations and the Born charges, by forces and Berry phases, and HSE06 perturbation theory for the electronic permittivity, at 0 K, in its magnetic order", "program": "dft", "known_error": "In our tests of this method on magnetic insulators in which HSE06 gave a value, most of them with a U, the electronic permittivity was typically 5% from the measured one (12 crystals, whose mean errors reached 10%), and the static one typically 7% (15, many measured at room temperature, whose mean errors reached 21%)."}, "notes": ["The indices and the reflectance, at normal incidence, hold well below the gap and above the vibrations, and the polarisability is by Clausius and Mossotti's relation. A single permittivity is a mean over directions, and the single index and the reflectance follow from the mean electronic permittivity. The principal indices are listed lowest first, and the birefringence is their spread.", "Tensors have x along a and y in the plane of a and b, and a Born tensor is that of the atom at its site's listed position, with a row for each direction of the field. An element's sites are numbered in the structure's order.", "The listed frequencies are harmonic, at Γ and transverse, with each degenerate set given once. Stability away from Γ wasn't calculated.", "The values leave out spin–orbit coupling.", "The remaining notes are on the crystal's structure and ground state.", "In our tests on oxides of divalent Mn or Ni, the gap in r²SCAN with a U was mostly too narrow, by up to 1.8 eV.", "r²SCAN+U can choose the wrong magnetic order, or give one to a crystal that really has none."], "caution": "Some of these results are doubtful; see the notes after them.", "structure": {"cell": {"a": 5.388, "b": 5.553, "c": 9.351, "beta": 124.8}, "sites": [["Ca", "4e", 0.2348, 0.0535, 0.7476], ["Ni", "2a", 0, 0, 0], ["W", "2d", 0.5, 0, 0.5], ["O", "4e", 0.1682, 0.1942, 0.4559], ["O", "4e", 0.2599, 0.7156, 0.4505], ["O", "4e", 0.3497, 0.0279, 0.2591]], "relaxed_in": "r²SCAN+U (U = 2.4 eV on Ni and 3 eV on W)", "starting_structure": "a measured one from the Crystallography Open Database"}, "values": {"static_permittivity": 18.4, "electronic_permittivity": 4.4, "ionic_permittivity": 14.0, "refractive_index": 2.1, "principal_refractive_indices": [2.083, 2.104, 2.104], "birefringence": 0.022, "reflectance_below_the_gap": 0.125, "electronic_polarisability_Å3_per_formula_unit": 14.6, "static_permittivity_tensor": [[17.9, 0, 0.3], [0, 17.4, 0], [0.3, 0, 19.8]], "electronic_permittivity_tensor": [[4.39, 0, 0.04], [0, 4.43, 0], [0.04, 0, 4.38]], "born_charges_e": [{"site": "Ca", "mean": 2.47, "tensor": [[2.52, 0.12, 0.12], [0.18, 2.47, 0.07], [-0.07, 0.2, 2.43]]}, {"site": "Ni", "mean": 2.52, "tensor": [[2.47, 0.18, -0.22], [-0.16, 2.58, 0.02], [0.23, 0.08, 2.52]]}, {"site": "W", "mean": 7.49, "tensor": [[7.5, 0.36, 0.36], [-0.04, 7.49, -0.1], [-0.14, -0.11, 7.47]]}, {"site": "O1", "mean": -2.47, "tensor": [[-3.2, 1.04, -0.31], [1.14, -2.5, 0.25], [-0.28, 0.14, -1.72]]}, {"site": "O2", "mean": -2.52, "tensor": [[-2.44, -1.18, -0.34], [-1.11, -3.37, -0.48], [-0.27, -0.38, -1.74]]}, {"site": "O3", "mean": -2.49, "tensor": [[-1.87, 0.01, 0.46], [0.11, -1.63, 0.19], [0.57, 0.27, -3.97]]}], "infrared_active_frequencies_cm-1": [88, 104, 144, 145, 161, 174, 179, 203, 211, 219, 236, 239, 244, 252, 252, 278, 288, 309, 316, 318, 329, 342, 354, 366, 413, 432, 467, 582, 587, 603, 605, 610, 621], "permittivity_that_each_adds": [0.0, 0.09, 0.03, 0.03, 0.39, 0.1, 1.55, 0.63, 0.38, 0.08, 1.18, 0.01, 0.31, 0.87, 0.75, 0.08, 0.65, 0.0, 0.16, 1.68, 0.92, 0.35, 0.82, 1.25, 0.17, 0.02, 0.03, 0.04, 0.53, 0.46, 0.0, 0.45, 0.0], "other_optical_frequencies_cm-1": [158, 172, 174, 190, 204, 213, 218, 256, 258, 265, 316, 318, 404, 423, 466, 472, 474, 494, 598, 606, 610, 740, 815, 829], "highest_polar_longitudinal_frequency_cm-1": 772}, "ground_state": {"method": "r²SCAN+U", "program": "dft", "energy_above_hull_meV_per_atom": 0, "magnetic_order": "antiferromagnetic"}, "notes_on_the_results": {"notes": ["Perturbation theory here doesn't take r²SCAN with spin, so the electronic permittivity is HSE06's, on the same structure. The field's k-mesh was a little too coarse. So HSE06's response is corrected by half of the change that PBEsol+U shows from that mesh to a converged one, since HSE06's electronic permittivity changed by about that share in our tests. Uncorrected, the mean electronic permittivity is 4.37.", "Of the 14.0 that the ions add to the mean permittivity, 1.68 comes from the vibration at 318 cm⁻¹ (kinetic energy 66% O and 22% W), 1.55 from that at 179 cm⁻¹ (65% Ca, 16% O and 11% W) and 1.25 from that at 366 cm⁻¹ (82% O). The lowest vibration that adds 0.1 or more is at 161 cm⁻¹ (44% Ni, 38% Ca and 17% O), and adds 0.39. The polar vibrations' mean frequency, weighted by what each adds and taken over inverse squares, is 259 cm⁻¹.", "The lowest optical vibration's kinetic energy is 62% W, 18% Ca and 15% O, and the highest one's 100% O.", "The structure's symmetry forbids piezoelectricity.", "For comparison, the crystal was relaxed again and calculated wholly in PBEsol, with a U of 6.2 eV on Ni and 6.2 eV on W. Its volume there is 0.7% smaller. That gives a mean electronic permittivity of 4.90 and a static one of 19.5, with the lowest vibration at 84 cm⁻¹. That relaxation, and any run in PBEsol with phonons or Berry phases, count in this record's times, but not in its values."]}, "run_times": {"this_property": ["r²SCAN+U finite-difference Γ-point phonons with their ground state (40 atoms, 24 k-points, spin-polarised): 47 min on 16 vCPUs (AMD EPYC).", "r²SCAN+U single point with Berry-phase polarisation, 31 runs (40 atoms, 36 k-points, spin-polarised): 2.0 to 5.0 min each on 16 vCPUs (AMD EPYC), summing to 1.9 h.", "HSE06 single point (40 atoms, 9 k-points, spin-polarised): 61 s on 16 vCPUs (AMD EPYC).", "HSE06 DFPT permittivity and Born charges with their ground state (40 atoms, 9 k-points, spin-polarised): 24 min on 32 vCPUs (AMD EPYC).", "PBEsol+U single point, 3 runs (40 atoms, spin-polarised): from 11 s (24 k-points) to 39 s (96 k-points) on 16 vCPUs (AMD EPYC), summing to 80 s.", "PBEsol+U single point with band energies, 4 runs (40 atoms, 96 k-points, spin-polarised): from 47 s (bands at 32 k-points) to 72 s (bands at 73 k-points) on 16 vCPUs (AMD EPYC), summing to 4.1 min.", "PBEsol+U DFPT permittivity and Born charges with their ground state, 2 runs (40 atoms, spin-polarised): 2.1 min (9 k-points) and 10 min (24 k-points, 96-point k-mesh for the field's response in a reduced basis) on 16 vCPUs (AMD EPYC).", "PBEsol+U relaxation (40 atoms, 24 k-points, spin-polarised, 5 steps): 17 s on 16 vCPUs (AMD EPYC).", "PBEsol+U DFPT Γ-point phonons, permittivity and Born charges with their ground state (40 atoms, 24 k-points, 96-point k-mesh for the field's response in a reduced basis, spin-polarised): 77 min on 16 vCPUs (AMD EPYC).", "Together these used 81 vCPU-hours."]}}